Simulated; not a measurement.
{"material": "amorphous Al₀.₈Si₀.₂O₀.₃₆N₀.₈₃ on InAlAs₂", "family": "amorphous insulators on silicon, germanium and other cubic channels", "design": {"channel": "InAlAs2", "host": "Al", "guest": "Si", "share": 0.2, "nitrogen": 0.7}, "what": "one cell of amorphous Al₀.₈Si₀.₂O₀.₃₆N₀.₈₃", "formula": "Al48N50O21Si12", "method": "Quenched from the melt with the learned potential PET-MAD, which also gave the vibrations, and relaxed with its cell in r²SCAN (our DFT code). The gap with vibrations is from one snapshot, so its difference from the gap at rest is noisy. A gap is at Γ. It passes over one filled level for every 20 anions, and up to as many empty ones that are spread over fewer than ten atoms. Our DFT code is version 0.2.0, and VASP is version 6.6.1, in our patched build r10. PET-MAD gives forces in two ways, as the gradient of its energy and by a quicker direct prediction, which needn't agree with it. This cell was quenched with the gradient, and the glasses in the method's own check against measurements with the direct forces. The optical permittivity is from r²SCAN in VASP.", "check_against_measurements": {"summary": "This method failed its check, against internal photoemission from one group on 12 channels and photoemission from seven groups on silicon. Between channels, a change in the insulator's conduction edge over the channel's valence edge was 0.68 eV off (root mean square), where 0.5 was allowed and predicting no change gives 0.70. A change of insulator was 0.69 eV off for electrons, against 0.64, and 0.87 for holes, against 0.92. Without silica, both were about twice as far off as predicting no change. Against internal photoemission, the conduction edges of insulators other than silica lay 0.5 eV too low on silicon, on average, and 0.5 eV too high on germanium. Barriers for holes were 0.7 eV too high on average, and Al₂O₃'s and HfO₂'s on silicon 0.9 to 2.3 eV too high. Nine of the alloy channels weren't compared, SiGe among them. The channel's gap, which the barrier for electrons subtracts, is unchecked, as are the density, the permittivity and the bonds.", "properties": {}}, "caveats": ["By our own rule, a cell is partly crystallised if its cations' strongest Bragg peak is over half a perfect crystal's. Glassy ones have 0.15 to 0.4 of it, and some lie between.", "The hybrid's gaps of these glasses can miss those of real films by about 2 eV either way. Silica's is 9.9 eV against a measured 8.9 (Afanas'ev and Stesmans, 2000)."], "quench_ps": 13.8, "partly_crystallised": false, "density_g_cm3": 2.973, "optical_permittivity_zz": 3.701, "gap_ev": {"r2scan": 3.384, "hse06": 4.207, "dielectric_dependent_pbe0": 5.113, "dielectric_dependent_pbe0_with_vibrations": 4.931}, "cations": {"Al": {"anions_around": 4.208, "median_bond_angstrom": 1.883}, "Si": {"anions_around": 4.0, "median_bond_angstrom": 1.723}}, "largest_force_left_ev_angstrom": 0.058, "structure_from_learned_potential": {"lattice_angstrom": [[11.439, 0.0, 0.0], [0.0, 11.439, 0.0], [0.0, 0.0, 11.439]], "sites_fractional": [["N", 0.1485, 0.2271, 0.3372], ["Si", 0.7813, 0.4958, 0.6802], ["O", 0.6228, 0.5587, 0.0707], ["O", 0.2782, 0.8038, 0.0521], ["Al", 0.91, 0.3687, 0.2906], ["N", 0.6179, 0.2234, 0.8467], ["Al", 0.1967, 0.5899, 0.8938], ["N", 0.7092, 0.5738, 0.2916], ["Al", 0.9548, 0.7724, 0.4797], ["N", 0.7264, 0.5137, 0.546], ["N", 0.1898, 0.846, 0.7535], ["Si", 0.4944, 0.3171, 0.2476], ["N", 0.3091, 0.1544, 0.7413], ["N", 0.5854, 0.3051, 0.1211], ["Al", 0.2867, 0.144, 0.3669], ["Si", 0.7403, 0.1581, 0.8904], ["N", 0.6006, 0.8845, 0.0841], ["O", 0.7785, 0.459, 0.9815], ["N", 0.9627, 0.4378, 0.419], ["Al", 0.5363, 0.9708, 0.9494], ["N", 0.4901, 0.4081, 0.9134], ["Al", 0.2948, 0.5013, 0.2513], ["N", 0.7899, 0.7134, 0.1227], ["Al", 0.3541, 0.7823, 0.1949], ["N", 0.4483, 0.9446, 0.2692], ["O", 0.6793, 0.43, 0.7579], ["Al", 0.5704, 0.5134, 0.5616], ["Al", 0.223, 0.2603, 0.1748], ["Al", 0.4678, 0.7431, 0.5257], ["N", 0.7993, 0.6022, 0.7884], ["O", 0.5462, 0.0316, 0.7], ["Al", 0.1604, 0.0775, 0.0501], ["Si", 0.8498, 0.8509, 0.6475], ["Al", 0.0753, 0.0036, 0.5051], ["Al", 0.8454, 0.1516, 0.4522], ["Al", 0.9787, 0.3695, 0.5627], ["N", 0.5077, 0.7202, 0.2054], ["O", 0.4998, 0.735, 0.6856], ["Al", 0.5535, 0.34, 0.7544], ["Al", 0.013, 0.1472, 0.2855], ["N", 0.5976, 0.2839, 0.3478], ["Al", 0.842, 0.9618, 0.8459], ["Al", 0.3192, 0.1369, 0.9106], ["Al", 0.432, 0.1257, 0.6438], ["O", 0.9473, 0.9263, 0.7278], ["Al", 0.1749, 0.2292, 0.6679], ["N", 0.9294, 0.4671, 0.6768], ["N", 0.6936, 0.8458, 0.3091], ["N", 0.6069, 0.6865, 0.8972], ["Al", 0.7504, 0.7438, 0.8388], ["N", 0.7275, 0.8627, 0.7326], ["N", 0.8483, 0.8919, 0.5104], ["O", 0.2809, 0.458, 0.4029], ["O", 0.2175, 0.8334, 0.2658], ["Al", 0.8822, 0.3551, 0.0197], ["N", 0.809, 0.1177, 0.7603], ["Al", 0.7751, 0.5425, 0.1297], ["Al", 0.6749, 0.1204, 0.6662], ["Al", 0.3466, 0.5212, 0.5286], ["Al", 0.6148, 0.7175, 0.0644], ["Al", 0.9598, 0.1515, 0.7111], ["Al", 0.8247, 0.5492, 0.4179], ["Al", 0.3813, 0.4848, 0.8125], ["N", 0.8895, 0.6873, 0.3674], ["N", 0.7006, 0.0929, 0.4994], ["Si", 0.7748, 0.72, 0.2799], ["Al", 0.5434, 0.5859, 0.2982], ["O", 0.9711, 0.0646, 0.4102], ["O", 0.0233, 0.7905, 0.114], ["O", 0.0263, 0.3895, 0.9762], ["N", 0.2235, 0.4407, 0.8222], ["Si", 0.9209, 0.0844, 0.0448], ["Al", 0.4408, 0.9522, 0.4387], ["N", 0.2398, 0.6099, 0.6033], ["N", 0.4552, 0.4532, 0.6605], ["N", 0.2193, 0.0079, 0.9172], ["Si", 0.4713, 0.7246, 0.8347], ["Al", 0.2879, 0.861, 0.903], ["Al", 0.1405, 0.323, 0.8999], ["Si", 0.9435, 0.604, 0.7379], ["N", 0.4179, 0.1098, 0.4806], ["N", 0.224, 0.2326, 0.0042], ["N", 0.8514, 0.2231, 0.301], ["Si", 0.2168, 0.8657, 0.4013], ["Al", 0.5755, 0.8805, 0.679], ["O", 0.6628, 0.0822, 0.1826], ["O", 0.2533, 0.0628, 0.1718], ["Al", 0.6975, 0.2241, 0.2281], ["N", 0.3336, 0.8291, 0.4891], ["Al", 0.0649, 0.4737, 0.1038], ["N", 0.4826, 0.5964, 0.4573], ["N", 0.0972, 0.0836, 0.6405], ["Al", 0.5345, 0.244, 0.9797], ["Si", 0.8948, 0.8137, 0.0618], ["N", 0.1025, 0.8373, 0.4936], ["O", 0.964, 0.0412, 0.9162], ["Al", 0.4065, 0.0759, 0.165], ["N", 0.6974, 0.019, 0.9385], ["Al", 0.2144, 0.7666, 0.6075], ["O", 0.2727, 0.6449, 0.2103], ["N", 0.031, 0.1226, 0.1315], ["Al", 0.5194, 0.4484, 0.0707], ["N", 0.8535, 0.9575, 0.1052], ["N", 0.4478, 0.8694, 0.8633], ["Al", 0.1431, 0.3799, 0.3983], ["Si", 0.7105, 0.9879, 0.088], ["O", 0.1325, 0.598, 0.0363], ["N", 0.355, 0.6381, 0.8655], ["N", 0.8847, 0.8077, 0.9106], ["N", 0.4517, 0.4643, 0.2218], ["N", 0.1424, 0.3617, 0.5768], ["O", 0.9093, 0.2305, 0.5751], ["O", 0.0649, 0.2477, 0.7847], ["N", 0.3779, 0.2227, 0.2451], ["Al", 0.1576, 0.4977, 0.6812], ["Al", 0.6745, 0.5257, 0.8913], ["N", 0.1713, 0.4137, 0.2035], ["Al", 0.5685, 0.1864, 0.4648], ["Al", 0.1589, 0.7264, 0.1267], ["O", 0.209, 0.0115, 0.4124], ["Al", 0.1858, 0.0106, 0.7576], ["N", 0.9362, 0.7245, 0.6445], ["N", 0.0713, 0.6317, 0.8021], ["N", 0.8274, 0.2041, 0.0085], ["Al", 0.0314, 0.7971, 0.7855], ["O", 0.5601, 0.2355, 0.624], ["N", 0.5631, 0.8747, 0.5149], ["Si", 0.5666, 0.8589, 0.2316], ["N", 0.4521, 0.1022, 0.0038], ["Al", 0.7057, 0.9256, 0.4517], ["N", 0.9091, 0.4482, 0.1572]]}, "structure_after_r2scan": {"lattice_angstrom": [[11.318, 0.083, -0.06], [0.083, 11.76, -0.001], [-0.06, -0.001, 11.198]], "sites_fractional": [["N", 0.1487, 0.2291, 0.3303], ["Si", 0.788, 0.4988, 0.6832], ["O", 0.6228, 0.557, 0.0628], ["O", 0.2759, 0.7977, 0.0492], ["Al", 0.9089, 0.3655, 0.2934], ["N", 0.6221, 0.225, 0.8405], ["Al", 0.1978, 0.5918, 0.8965], ["N", 0.7104, 0.5758, 0.2903], ["Al", 0.955, 0.7707, 0.4779], ["N", 0.7318, 0.5161, 0.5462], ["N", 0.1892, 0.8488, 0.7568], ["Si", 0.4964, 0.3195, 0.2459], ["N", 0.3035, 0.1527, 0.7408], ["N", 0.5885, 0.3056, 0.1172], ["Al", 0.2792, 0.1308, 0.3499], ["Si", 0.7423, 0.1568, 0.891], ["N", 0.6021, 0.8841, 0.0801], ["O", 0.7819, 0.4558, 0.9796], ["N", 0.9618, 0.4383, 0.4195], ["Al", 0.5365, 0.9715, 0.9436], ["N", 0.4824, 0.3976, 0.9098], ["Al", 0.2984, 0.5055, 0.2549], ["N", 0.7884, 0.7112, 0.1195], ["Al", 0.3543, 0.7828, 0.1955], ["N", 0.4508, 0.9413, 0.2674], ["O", 0.6823, 0.4352, 0.7588], ["Al", 0.5743, 0.5175, 0.5614], ["Al", 0.2287, 0.2735, 0.1749], ["Al", 0.4719, 0.7461, 0.5219], ["N", 0.8028, 0.6051, 0.79], ["O", 0.5405, 0.0328, 0.703], ["Al", 0.1685, 0.0787, 0.0616], ["Si", 0.849, 0.8507, 0.645], ["Al", 0.0632, 0.9962, 0.5092], ["Al", 0.8394, 0.1569, 0.4539], ["Al", 0.9779, 0.3696, 0.564], ["N", 0.5096, 0.7207, 0.2001], ["O", 0.5004, 0.7335, 0.6827], ["Al", 0.5553, 0.3442, 0.7526], ["Al", 0.0125, 0.1486, 0.2883], ["N", 0.5998, 0.2831, 0.3489], ["Al", 0.8395, 0.9621, 0.8436], ["Al", 0.3174, 0.1365, 0.9102], ["Al", 0.4264, 0.1257, 0.6411], ["O", 0.9469, 0.9225, 0.7267], ["Al", 0.171, 0.2235, 0.6639], ["N", 0.9407, 0.4745, 0.68], ["N", 0.6945, 0.8406, 0.3102], ["N", 0.6098, 0.6877, 0.894], ["Al", 0.7517, 0.7461, 0.836], ["N", 0.7252, 0.8639, 0.7308], ["N", 0.8519, 0.8927, 0.5057], ["O", 0.2876, 0.4562, 0.407], ["O", 0.2145, 0.8337, 0.2631], ["Al", 0.8831, 0.351, 0.0223], ["N", 0.8084, 0.1133, 0.7586], ["Al", 0.7763, 0.5409, 0.1302], ["Al", 0.6673, 0.1227, 0.6702], ["Al", 0.3494, 0.5273, 0.5311], ["Al", 0.6163, 0.7165, 0.0619], ["Al", 0.9563, 0.1554, 0.7122], ["Al", 0.8303, 0.5495, 0.4172], ["Al", 0.3803, 0.4843, 0.8103], ["N", 0.8941, 0.6836, 0.3654], ["N", 0.697, 0.0918, 0.4992], ["Si", 0.7751, 0.7173, 0.2798], ["Al", 0.5437, 0.5875, 0.2946], ["O", 0.9661, 0.0708, 0.4143], ["O", 0.0208, 0.7856, 0.118], ["O", 0.0279, 0.3875, 0.9805], ["N", 0.2199, 0.4445, 0.8237], ["Si", 0.9222, 0.0778, 0.0472], ["Al", 0.4388, 0.9511, 0.4384], ["N", 0.2317, 0.6077, 0.6026], ["N", 0.4577, 0.4577, 0.6576], ["N", 0.2226, 0.0092, 0.9237], ["Si", 0.4711, 0.7223, 0.8325], ["Al", 0.2873, 0.864, 0.9036], ["Al", 0.1417, 0.3243, 0.9001], ["Si", 0.9483, 0.611, 0.7395], ["N", 0.4125, 0.1054, 0.474], ["N", 0.2236, 0.2309, 0.0084], ["N", 0.8508, 0.2251, 0.2995], ["Si", 0.2134, 0.8668, 0.4016], ["Al", 0.5677, 0.8833, 0.6842], ["O", 0.6586, 0.0822, 0.1833], ["O", 0.2646, 0.0609, 0.1866], ["Al", 0.6978, 0.2224, 0.2244], ["N", 0.3332, 0.8284, 0.4887], ["Al", 0.0637, 0.4755, 0.107], ["N", 0.4846, 0.6019, 0.4556], ["N", 0.0896, 0.0828, 0.6427], ["Al", 0.5328, 0.2445, 0.9741], ["Si", 0.8923, 0.8136, 0.0638], ["N", 0.1007, 0.8358, 0.4949], ["O", 0.9629, 0.036, 0.916], ["Al", 0.4188, 0.0796, 0.1649], ["N", 0.697, 0.022, 0.9378], ["Al", 0.2121, 0.7631, 0.6101], ["O", 0.2768, 0.6477, 0.2198], ["N", 0.033, 0.1103, 0.1363], ["Al", 0.5224, 0.4457, 0.0648], ["N", 0.8526, 0.9543, 0.1087], ["N", 0.4494, 0.8665, 0.8576], ["Al", 0.1499, 0.3775, 0.3961], ["Si", 0.709, 0.9872, 0.0895], ["O", 0.1349, 0.5955, 0.0437], ["N", 0.359, 0.6341, 0.8658], ["N", 0.8833, 0.8113, 0.9104], ["N", 0.455, 0.4649, 0.2189], ["N", 0.1429, 0.3557, 0.5743], ["O", 0.9021, 0.2386, 0.5783], ["O", 0.063, 0.2495, 0.7844], ["N", 0.3819, 0.2262, 0.2394], ["Al", 0.154, 0.4901, 0.6756], ["Al", 0.6841, 0.5346, 0.8913], ["N", 0.1741, 0.4191, 0.2096], ["Al", 0.5625, 0.1834, 0.4609], ["Al", 0.1586, 0.7239, 0.132], ["O", 0.1991, 0.008, 0.4123], ["Al", 0.1787, 0.01, 0.7622], ["N", 0.9339, 0.7256, 0.6433], ["N", 0.0699, 0.6444, 0.8133], ["N", 0.8308, 0.2012, 0.0111], ["Al", 0.0296, 0.8003, 0.7926], ["O", 0.5499, 0.2339, 0.6216], ["N", 0.5629, 0.8767, 0.5163], ["Si", 0.5678, 0.8555, 0.2291], ["N", 0.4557, 0.103, 0.9995], ["Al", 0.7054, 0.928, 0.4513], ["N", 0.9085, 0.446, 0.1605]]}, "run_times": ["r²SCAN and HSE06 on the channel's crystal in our DFT code (8 atoms): 322 s on 16 vCPUs (Intel Xeon).", "melt and quench of the insulator on the channel with PET-MAD, 10 runs (285 atoms): 717 to 1,866 s each on 16 vCPUs (AMD EPYC, Intel Xeon).", "r²SCAN relaxation of the stack in our DFT code, 10 runs (285 atoms): 189 to 485 s each on 16 vCPUs (AMD EPYC, Intel Xeon).", "melt, quench and vibrations of the glass with PET-MAD, on its energy's gradient, 6 runs (131 atoms): 5,900 to 5,985 s each on 4 vCPUs (AMD EPYC).", "r²SCAN relaxation of the glass in our DFT code, 6 runs (131 atoms): 82 to 400 s each on 16 vCPUs (AMD EPYC, Intel Xeon).", "levels of the glass in our DFT code, once with HSE06 and twice with dielectric-dependent PBE0, 6 runs (131 atoms): 157 to 368 s each on 16 vCPUs (AMD EPYC, Intel Xeon)."]}